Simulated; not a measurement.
{"property": "binding energies and charge levels of a defect pair", "host": "cuprite Cu₂O", "formula": "Cu2O", "space_group": "Pn-3m", "defect": "Cl on a site of O next to a vacancy of O", "symbol": "Cl_O–v_O", "method": "The defects' values and the gaps are calculated by DFT, and not measured. The main ones are the hybrid HSE06's, with r²SCAN's beside them where those were obtained. The program is the DFT code, a plane-wave PAW code, at 420 eV, with one mean-value k-point in each supercell. In every functional the cell is held at r²SCAN's lattice, and the host's sites and the distances between them are r²SCAN's. At each charge r²SCAN relaxed many starts in the small cell (sites, bonds made or broken, spins and random moves), and the best of those in the main cell. HSE06 then relaxed the best few at the charges that might be stable, with further starts where a carrier might settle on one atom. Charged cells have Kumagai and Oba's correction (Phys. Rev. B 89, 195205), by our own code, with the static permittivity. Band edges are the perfect crystal's in the same functional, a hybrid's from a coarse mesh plus r²SCAN's change to a fine one, and they aren't shifted to the measured gap. As a check of the size, r²SCAN's lowest structures were relaxed again in the large cell. There is no spin–orbit coupling, dispersion term or vibrational energy. Each run's spin is collinear and fixed. Open shells with no net spin were tried only on dangling bonds in a covalent crystal, or where some moments had turned over by themselves. Holes on separate anions were mostly tried only with parallel spins, so their net spin is undecided.", "known_error": "Against 60 measured levels of pairs, most of them in Si and none a deep one in an oxide, this method's HSE06 missed by 0.09 eV on average and by at most 0.42, so close levels or spins may be in the wrong order, and 14 of the 60 came out metastable or at or beyond a band's edge. Against 18 measured binding energies HSE06 missed by 0.21 eV on average and by at most 0.74, nearly always binding too strongly. Other functionals' values weren't checked against measurements. Levels in wide-gap oxides and nitrides are probably less sure, since they move with the share of exact exchange. The large cell moved about 95% of r²SCAN's levels and bindings by 0.09 eV or less, though it tends to move a layered host's further. Searching 61 defects again, with three times the random moves, found a lower state in HSE06 for 5 of them, by 0.2 to 0.5 eV, and at 7 of 183 stable charges.", "definitions": "The two parts are nearest neighbours of their kinds of site, and an interstitial lies beside its partner or on an atom beside it. A binding energy is the separate parts' energy less the pair's, so it's positive where they attract. At a fixed charge the parts share it in the cheapest way that their counted states allow, which may leave a hole (h⁺) or an electron (e⁻) to the crystal. At a given Fermi level each has its own stable charge, and electrons come and go at that level. A neutral defect is the lowest of its neutral state and its charged ones with their carriers given to the crystal, at the band's edge or self-trapped. Each charge has the lowest sites, shape and spin that were found for it, so a level may join states on unlike sites. Levels are thermodynamic. Stable charges, structures and unlabelled values are HSE06's. A level at or just beyond an edge is of a localised state, and may lie inside the real gap, above all where HSE06's is too narrow. Another functional's values are for the same charges, from its own valence band, and may lie outside its own gap. They're left out where no such state was obtained in it, or its lowest isn't counted. A state isn't counted if a carrier has over 30% of its weight spread on the far half of the atoms, so shallow, hydrogen-like levels are missing, and such a donor or acceptor shows as charged across the gap. Nor is one in which the host breaks down at an extreme charge, by joining its anions with more holes than the parts bring or by further atoms leaving their sites, though most that have a milder charge's shape do count, as do most pairs with v_O at +2. Such states weren't searched in full. A state's energy is its cell's less the perfect cell's, with its electrons exchanged at the valence band's top and no reservoir for its atoms. Its nearest atoms are in Å from its middle. An atom's moment is the spin in its share of the cell, which can be a neighbour's dangling bond's. A small v is a vacancy.", "notes_with_values_in_HSE06_unless_they_name_another_method": ["Some of these results are doubtful; see the notes after them."], "band_gap_eV": {"HSE06": 2.03, "r2SCAN": 0.79}, "binding_energies": {"at_fixed_charge": [{"reaction": "Cl_O(+1) + v_O(0) → Cl_O–v_O(+1)", "binding_eV": {"HSE06": 0.48, "r2SCAN": 0.69, "r2SCAN_in_the_large_cell": 0.64}}, {"reaction": "Cl_O(0) + v_O(0) → Cl_O–v_O(0)", "binding_eV": {"HSE06": 0.56, "r2SCAN": 0.35, "r2SCAN_in_the_large_cell": 0.27}}, {"reaction": "Cl_O(-1) + v_O(0) → Cl_O–v_O(-1)", "binding_eV": {"HSE06": 0.31, "r2SCAN": 0.21, "r2SCAN_in_the_large_cell": 0.22}}], "by_fermi_level_in_HSE06": [{"fermi_level": "the valence band's top", "reaction": "Cl_O(+1) + v_O(0) → Cl_O–v_O(+1)", "binding_eV": {"HSE06": 0.48}}, {"fermi_level": "mid-gap", "reaction": "Cl_O(+1) + v_O(0) → Cl_O–v_O(+1)", "binding_eV": {"HSE06": 0.48}}, {"fermi_level": "the conduction band's bottom", "reaction": "Cl_O(-1) + v_O(0) → Cl_O–v_O(-1)", "binding_eV": {"HSE06": 0.31}}], "between_neutral_defects_in_HSE06": {"binding_eV": {"HSE06": 0.56}, "with_their_carriers_in_the_crystal": []}}, "stable_charges_in_HSE06": [1, 0, -1], "charge_transition_levels": [{"transition": "(+1/0)", "above_valence_band_eV": {"HSE06": 1.32, "r2SCAN": 0.36, "r2SCAN_in_the_large_cell": 0.36}, "below_conduction_band_in_HSE06_eV": 0.71}, {"transition": "(0/-1)", "above_valence_band_eV": {"HSE06": 1.39, "r2SCAN": 0.54, "r2SCAN_in_the_large_cell": 0.6}, "below_conduction_band_in_HSE06_eV": 0.64}], "parts_alone": {"Cl_O": {"stable_charges_in_HSE06": [1, -1], "charge_transition_levels": [{"transition": "(+1/-1)", "above_valence_band_eV": {"HSE06": 1.27, "r2SCAN": 0.21, "r2SCAN_in_the_large_cell": 0.27}, "below_conduction_band_in_HSE06_eV": 0.76}], "levels_of_metastable_charges_between": [{"transition": "(+1/0)", "above_valence_band_eV": {"HSE06": 1.39, "r2SCAN": 0.02, "r2SCAN_in_the_large_cell": -0.01}, "below_conduction_band_in_HSE06_eV": 0.64}, {"transition": "(0/-1)", "above_valence_band_eV": {"HSE06": 1.14, "r2SCAN": 0.4, "r2SCAN_in_the_large_cell": 0.55}, "below_conduction_band_in_HSE06_eV": 0.89}]}, "v_O": {"stable_charges_in_HSE06": [0], "charge_transition_levels": []}}, "states": [{"method": "HSE06", "charge": 1, "stable_for_fermi_levels_eV": [0.0, 1.32], "net_spin_μB": 0, "structure": "One Cl lies on a 4-fold site of O, with 4 Cu at 2.14 to 2.28 Å. A 4-fold site of O is empty, 3.51 Å from the Cl. Of the host's other atoms, these have drawn together: Cu–Cu from 3.00 to 2.40 Å, Cu–Cu from 3.00 to 2.41 Å, Cu–Cu from 3.00 to 2.40 Å, Cu–Cu from 3.00 to 2.46 Å and Cu–Cu from 3.00 to 2.47 Å, and 1 more pairs.", "energy_eV": {"HSE06": 52.816}, "of_which_Kumagai_Oba_correction_eV": 0.22, "nearest_atoms": ["Cl -1.01 -1.02 -1.01", "Cu 0.31 0.27 0.33", "Cu 2.00 1.98 0.26", "Cu 0.27 2.00 2.01", "Cu 2.02 0.27 2.02", "Cu -2.29 0.14 -2.27", "Cu 0.11 -2.29 -2.32", "Cu -2.31 -2.33 0.10"], "next_state_found": {"method": "HSE06", "higher_by_eV": {"HSE06": 0.1}, "net_spin_μB": 0, "structure": "One Cu lies between the sites, with 1 O at 1.91 Å, 4 Cu at 2.40 to 2.57 Å and 1 Cl at 2.42 Å. One Cu lies between the sites, with 1 O at 1.91 Å, 4 Cu at 2.40 to 2.57 Å and 1 Cl at 2.42 Å. One Cl lies on a 4-fold site of O, with 4 Cu at 2.14 to 2.42 Å. A 4-fold site of O is empty, 2.22 Å from the Cu, 2.22 Å from the Cu and 3.97 Å from the Cl. A 2-fold site of Cu is empty, 1.35 Å from the Cu, 3.01 Å from the Cu and 1.70 Å from the Cl. A 2-fold site of Cu is empty, 3.01 Å from the Cu, 1.35 Å from the Cu and 1.69 Å from the Cl. Of the host's other atoms, these have drawn together: Cu–Cu from 3.00 to 2.49 Å, Cu–Cu from 3.00 to 2.49 Å, Cu–Cu from 3.00 to 2.50 Å, Cu–Cu from 3.00 to 2.49 Å and Cu–Cu from 3.00 to 2.49 Å."}}, {"method": "HSE06", "charge": 0, "stable_for_fermi_levels_eV": [1.32, 1.39], "net_spin_μB": 1, "structure": "One Cu lies between the sites, with 1 Cl at 2.15 Å, 5 Cu at 2.34 to 2.76 Å and 1 O at 3.02 Å. One Cl lies 0.74 Å from a 4-fold site of O, with 4 Cu at 2.15 to 2.43 Å. A 2-fold site of Cu is empty, 1.03 Å from the Cu and 1.15 Å from the Cl. A 4-fold site of O is empty, 1.03 Å from the Cu and 2.97 Å from the Cl. The two empty sites are 1.84 Å apart. Those two atoms are 2.15 Å apart. Of the host's other atoms, these have drawn together: Cu–Cu from 3.00 to 2.50 Å, Cu–Cu from 3.00 to 2.50 Å, Cu–Cu from 3.00 to 2.47 Å, Cu–Cu from 3.00 to 2.46 Å and Cu–Cu from 3.00 to 2.50 Å. No atom near it has a moment of 0.1 μB.", "energy_eV": {"HSE06": 54.135}, "of_which_Kumagai_Oba_correction_eV": 0, "nearest_atoms": ["Cu 0.14 0.62 0.13", "Cl -0.79 -1.11 -0.77", "Cu 1.82 0.18 1.83", "Cu 1.99 2.05 0.23", "Cu 0.22 2.05 1.99", "Cu -2.57 -2.71 -0.78", "Cu -0.77 -2.71 -2.56", "Cu -2.49 -0.89 -2.49"], "next_state_found": {"method": "HSE06", "higher_by_eV": {"HSE06": 0.28}, "net_spin_μB": 1, "structure": "One Cu lies between the sites, with 1 O at 1.96 Å, 1 Cl at 2.27 Å and 5 Cu at 2.38 to 2.57 Å. One Cl lies 0.92 Å from a 2-fold site of Cu, with 6 Cu at 2.27 to 2.91 Å. A 4-fold site of O is empty, 2.90 Å from the Cu and 1.05 Å from the Cl. A 4-fold site of O is empty, 2.25 Å from the Cu and 4.08 Å from the Cl. The two empty sites are 4.25 Å apart. Those two atoms are 2.27 Å apart. Of the host's other atoms, these have drawn together: Cu–Cu from 3.00 to 2.47 Å, Cu–Cu from 3.00 to 2.50 Å, Cu–Cu from 3.00 to 2.52 Å, Cu–Cu from 3.00 to 2.42 Å and Cu–Cu from 3.00 to 2.50 Å, and 3 more pairs. No atom near it has a moment of 0.1 μB."}}, {"method": "HSE06", "charge": -1, "stable_for_fermi_levels_eV": [1.39, 2.03], "net_spin_μB": 0, "structure": "One Cu lies between the sites, with 1 Cl at 2.14 Å, 5 Cu at 2.35 to 2.65 Å and 1 O at 2.92 Å. One Cl lies between the sites, with 5 Cu at 2.14 to 2.66 Å. A 4-fold site of O is empty, 2.81 Å from the Cu and 1.33 Å from the Cl. A 2-fold site of Cu is empty, 1.07 Å from the Cu and 1.08 Å from the Cl. A 4-fold site of O is empty, 1.08 Å from the Cu and 2.71 Å from the Cl. Those two atoms are 2.14 Å apart. Of the host's other atoms, these have drawn together: Cu–Cu from 3.00 to 2.40 Å, Cu–Cu from 3.00 to 2.45 Å, Cu–Cu from 3.00 to 2.49 Å, Cu–Cu from 3.00 to 2.47 Å and Cu–Cu from 3.00 to 2.47 Å, and 1 more pairs.", "energy_eV": {"HSE06": 55.522}, "of_which_Kumagai_Oba_correction_eV": 0.16, "nearest_atoms": ["Cu 0.26 1.00 0.27", "Cl -0.14 -1.05 -0.17", "Cu 1.97 0.51 1.98", "Cu -0.67 -2.19 -2.39", "Cu -2.40 -2.18 -0.66", "Cu 2.14 2.39 0.40", "Cu 0.38 2.40 2.15", "Cu -2.37 -0.49 -2.36"], "next_state_found": {"method": "HSE06", "higher_by_eV": {"HSE06": 0.06}, "net_spin_μB": 0, "structure": "One Cu lies between the sites, with 1 Cl at 2.13 Å and 6 Cu at 2.32 to 2.91 Å. One Cl lies between the sites, with 5 Cu at 2.13 to 2.75 Å. A 4-fold site of O is empty, 1.02 Å from the Cu and 2.74 Å from the Cl. A 2-fold site of Cu is empty, 1.05 Å from the Cu and 1.14 Å from the Cl. A 4-fold site of O is empty, 2.81 Å from the Cu and 1.37 Å from the Cl. Those two atoms are 2.13 Å apart. Of the host's other atoms, these have drawn together: Cu–Cu from 3.00 to 2.50 Å, Cu–Cu from 3.00 to 2.47 Å, Cu–Cu from 3.00 to 2.45 Å, Cu–Cu from 3.00 to 2.41 Å and Cu–Cu from 3.00 to 2.41 Å, and 1 more pairs."}}, {"method": "HSE06", "charge": -2, "stable_for_fermi_levels_eV": null, "net_spin_μB": 1, "structure": "One Cu lies between the sites, with 1 Cl at 2.24 Å, 1 O at 2.29 Å and 5 Cu at 2.44 to 2.65 Å. One Cl lies between the sites, with 4 Cu at 2.24 to 2.44 Å and 2 O at 2.89 to 2.90 Å. A 2-fold site of Cu is empty, 1.04 Å from the Cu and 1.51 Å from the Cl. A 4-fold site of O is empty, 1.63 Å from the Cu and 1.69 Å from the Cl. A 4-fold site of O is empty, 2.55 Å from the Cu and 4.78 Å from the Cl. Those two atoms are 2.24 Å apart. Of the host's other atoms, these have drawn together: Cu–Cu from 3.00 to 2.52 Å, Cu–Cu from 3.00 to 2.36 Å, Cu–Cu from 3.00 to 2.50 Å, Cu–Cu from 3.00 to 2.44 Å and Cu–Cu from 3.00 to 2.44 Å, and 2 more pairs. No atom near it has a moment of 0.1 μB.", "energy_eV": {"HSE06": 57.836}, "of_which_Kumagai_Oba_correction_eV": 0.653}, {"method": "HSE06", "charge": -3, "stable_for_fermi_levels_eV": null, "net_spin_μB": 0, "structure": "One Cl lies between the sites, with 4 Cu at 2.18 to 2.46 Å. One Cu lies between the sites, with 1 Cl at 2.18 Å, 5 Cu at 2.42 to 2.44 Å and 1 O at 3.05 Å. A 2-fold site of Cu is empty, 1.16 Å from the Cl and 1.31 Å from the Cu. A 4-fold site of O is empty, 1.80 Å from the Cl and 1.52 Å from the Cu. A 4-fold site of O is empty, 4.56 Å from the Cl and 2.41 Å from the Cu. Those two atoms are 2.18 Å apart. Of the host's other atoms, these have drawn together: Cu–Cu from 3.00 to 2.37 Å, Cu–Cu from 3.00 to 2.46 Å, Cu–Cu from 3.00 to 2.47 Å, Cu–Cu from 3.00 to 2.47 Å and Cu–Cu from 3.00 to 2.45 Å, and 3 more pairs.", "energy_eV": {"HSE06": 60.455}, "of_which_Kumagai_Oba_correction_eV": 1.508}], "search": {"charges_tried": [-3, -2, -1, 0, 1, 2, 3, 4, 5], "r2SCAN_relaxations_in_the_small_cell": 513, "r2SCAN_relaxations_in_the_main_cell": 57, "HSE06_relaxations": 23}, "host_crystal": {"lattice": "relaxed in r²SCAN", "primitive_cell_Å": ["4.2457 0.0000 0.0000", "0.0000 4.2457 0.0000", "0.0000 0.0000 4.2457"], "atoms_Å": ["Cu 0.0000 0.0000 0.0000", "Cu 0.0000 2.1228 2.1228", "Cu 2.1228 2.1228 0.0000", "Cu 2.1228 0.0000 2.1228", "O 1.0614 1.0614 1.0614", "O 3.1842 3.1842 3.1842"], "static_permittivity_in_r2SCAN_xx_yy_zz": [9.2, 9.2, 9.2], "supercells": {"small": {"atoms": 72, "nearest_image_Å": 10.4}, "main": {"atoms": 120, "nearest_image_Å": 12.7, "matrix": [[-2, 1, 2], [2, -2, 1], [2, 1, 2]], "k_point": [0.23, -0.23, 0.25]}, "large": {"atoms": 240, "nearest_image_Å": 15.9}}}, "notes_on_the_results": {"notes_with_values_in_HSE06_unless_they_name_another_method": ["Cl_O(-1) has more of the host's atoms off their sites than at +1, so its further carriers may be held by the rearranged host as much as by the defect."]}, "run_times": ["search of many r²SCAN relaxations, four at a time, in the small cell, 14 runs (71 to 72 atoms): 629 to 3,609 s each on 16 vCPUs (AMD EPYC).", "r²SCAN relaxation, in the main cell, 58 runs: 57 to 594 s each on 8 vCPUs (AMD EPYC, Intel Xeon).", "HSE06 band edges, in the primitive cell (6 atoms): 10 s on 32 vCPUs (AMD EPYC).", "r²SCAN band edges, in the primitive cell, 2 runs (6 atoms): 4 to 7 s each on 32 vCPUs (AMD EPYC).", "HSE06 relaxation, in the main cell, 24 runs: 5 to 19 s each on one H100.", "r²SCAN relaxation, in the large cell, 4 runs: 5 to 11 s each on one H100."]}